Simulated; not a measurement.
{"formula": "Ca3AlN3", "space_group": "Cmce", "property": "electric field gradients and quadrupole couplings", "method": {"name": "r²SCAN", "program": "dft", "known_error": "In our tests on 74 crystals, 83 quadrupole couplings of various elements lay typically 10% from the measured ones, and within 25% four times in five, though small ones can be far off."}, "notes": ["The gradients are for atoms at rest. Vzz is the tensor's principal value of largest size. A coupling is the size of eQVzz/h, for the isotope's tabulated quadrupole moment Q (Stone, IAEA, INDC(NDS)-0833, 2021). A site's number counts its element's sites in the structure's order.", "The remaining notes are on the crystal's structure and ground state.", "The gap in r²SCAN is typically 20 to 30% too narrow, by our tests."], "caution": "Some of these results are doubtful; see the notes after them.", "structure": {"cell": {"a": 14.91, "b": 5.514, "c": 9.682}, "sites": [["Ca", "8f", 0, 0.1288, 0.1615], ["Ca", "16g", 0.1814, 0.1458, 0.8645], ["Al", "8d", 0.4133, 0, 0], ["N", "8f", 0, 0.2034, 0.4074], ["N", "16g", 0.1567, 0.205, 0.6166]], "relaxed_in": "r²SCAN", "starting_structure": "a calculated one from the Alexandria database"}, "values": {"sites": {"Ca1": {"Vzz_1e21_V_per_m2": -3.06, "asymmetry": 0.64, "isotope": "43Ca", "quadrupole_coupling_size_MHz": 3.02, "highest_NQR_line_MHz": 0.619}, "Ca2": {"Vzz_1e21_V_per_m2": -2.66, "asymmetry": 0.54, "isotope": "43Ca", "quadrupole_coupling_size_MHz": 2.63, "highest_NQR_line_MHz": 0.546}, "Al": {"Vzz_1e21_V_per_m2": 1.73, "asymmetry": 0.38, "Vzz_axis": "at 82° to its shortest bond (to N)", "isotope": "27Al", "quadrupole_coupling_size_MHz": 6.15, "highest_NQR_line_MHz": 1.8}, "N1": {"Vzz_1e21_V_per_m2": 1.36, "asymmetry": 0.93, "isotope": "14N", "quadrupole_coupling_size_MHz": 0.674, "highest_NQR_line_MHz": 0.663}, "N2": {"Vzz_1e21_V_per_m2": 1.21, "asymmetry": 0.42, "isotope": "14N", "quadrupole_coupling_size_MHz": 0.596, "highest_NQR_line_MHz": 0.51}}}, "ground_state": {"method": "r²SCAN", "program": "dft", "energy_above_hull_meV_per_atom": 54, "magnetic_order": "none"}, "notes_on_the_results": {"notes": ["By Löwdin's projections, Al's p orbital along the axis of Vzz holds 0.53 electrons, and the two across it 0.54 each on average. These counts move charge from anions to cations, so they compare only between sites with like neighbours, and to about 0.03 electron. In our tests an imbalance of under 0.2 electron followed the gradient poorly.", "Where the asymmetry is near 1, Vzz's sign and axis say little.", "The remaining notes are on the crystal's structure and ground state.", "The crystal lies 54 meV per atom above another structure of this formula, one from the Materials Project in space group P2_1/c."]}, "run_times": {"this_property": ["r²SCAN single point with electric field gradients (28 atoms, 120 k-points): 8 s on 16 vCPUs (AMD EPYC).", "r²SCAN single point (28 atoms, 120 k-points): 12 s on 16 vCPUs (AMD EPYC).", "Together these used 5.3 vCPU-minutes."]}}